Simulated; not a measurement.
{"formula": "VSbO4", "space_group": "I4_1md", "property": "surface energy and band edges", "of": {"face": "(1 0 1)", "terminations": ["half a plane of O, with SbO2 at 0.19 Å beneath it as cut", "half a plane of O, with Sb at 0.94 Å beneath it as cut"]}, "method": {"name": "r²SCAN on a slab, with HSE06 for the band edges that are marked so", "program": "dft", "known_error": "Magnets with a gap are untested, and on ten faces of other crystals ionisation energies were on average 0.8 eV too low in r²SCAN and 0.4 eV off in HSE06, and up to 1.7 and 1.1 too low."}, "notes": ["The slab was started in the crystal's magnetic order, and no other was tried at the face.", "The moments are sizes, for each element's outermost atoms, however deep those lie. Each is within a sphere whose radius is about 0.4 of its atom's shortest bond, so a change in that bond at the face changes the value by that alone.", "The cut leaves half of one plane on each side, and a face that ends in a whole plane can have very different values.", "The cut breaks 15.3 Sb–O (1.97 to 2.01 Å) and 3.4 V–O (1.97 to 2.00 Å) bonds per nm², for the two new faces together.", "The slab's two sides differ, so its energy and stress are their means, and any pair of numbers is in the order of the terminations.", "The slab's atoms weren't shaken in DFT, so any distortion that orders the orbitals at the face may have been missed. In our tests with a U on six faces whose ions have a choice of orbitals, shaking lowered two surface energies, by 12 and 23%.", "The slab is bare and stoichiometric. A learned potential (PET-OMat) chose its cut and starting positions, from which r²SCAN relaxed it, with its middle held. A reconstruction may have been missed.", "The values leave out spin–orbit coupling.", "The remaining notes are on the crystal's structure and ground state.", "r²SCAN can choose the wrong magnetic order, or give one to a crystal that really has none."], "caution": "The crystal's structure or ground state is in some doubt; see the notes after the results.", "structure": {"cell": {"a": 6.517, "c": 6.215}, "sites": [["V", "4a", 0, 0, 0], ["Sb", "4a", 0, 0, 0.4862], ["O", "8b", 0, 0.1923, 0.7371], ["O", "8b", 0, 0.1983, 0.2463]], "relaxed_in": "r²SCAN", "starting_structure": "a calculated one from the Materials Project", "slab": {"atoms": 120, "thickness_A": 22.5, "surface_cell": {"a": 5.56, "b": 10.76, "gamma": 101.2}}}, "values": {"mean_surface_energy_J_per_m2": 0.74, "ionisation_energy_eV": [4.81, 4.04], "electron_affinity_eV": [4.69, 3.91], "ionisation_energy_hse06_eV": [6.0, 5.46], "electron_affinity_hse06_eV": [4.3, 3.76], "mean_tensile_surface_stress_averaged_over_directions_N_per_m": 0.0, "outer_atoms_move_out_from_slab_middle_A": [{"O": -0.22}, {"O": -0.2}], "moment_within_spheres_of_topmost_atoms_μB": [{"V": 0.03}, {"V": {"least": 0.61, "greatest": 1.29}}], "their_moment_within_spheres_in_the_crystal_μB": [{"V": 1.51}, {"V": 1.51}]}, "ground_state": {"method": "r²SCAN", "program": "dft", "energy_above_hull_meV_per_atom": 0, "magnetic_order": "ferromagnetic"}, "notes_on_the_results": {"notes": ["The remaining notes are on the crystal's structure and ground state.", "The gap depends on the magnetic order: on the k-points of the final runs in r²SCAN, an order with opposed spins at +2.3 meV per V has a gap about 0.3 eV wider than the given order's.", "Without a U, the gap in r²SCAN of a compound with moments on an open d shell can be several times too narrow."]}, "run_times": {"this_property": ["The learned potential PET-OMat, first guess at the structure, which DFT may not use (12 atoms): 10 s on 4 vCPUs (AMD EPYC).", "The learned potential PET-OMat, screening and relaxations of candidate slabs, 4 runs (at most 96 atoms): from 95 s (1 face) to 6.7 min (13 faces) on 16 vCPUs, summing to 14 min.", "r²SCAN relaxation in a fixed cell, 7 runs (spin-polarised, cell with vacuum): from 88 s (48 atoms, 16 k-points, 8 steps) to 11 min (120 atoms, 12 k-points, 9 steps) on 16 vCPUs (AMD EPYC), summing to 43 min.", "r²SCAN relaxation in a fixed cell (120 atoms, 28 k-points, spin-polarised, cell with vacuum, 6 steps): 9.5 min on 32 vCPUs (AMD EPYC).", "r²SCAN single point, 12 runs (spin-polarised): from 41 s (24 atoms, 144 k-points) to 12 min (24 atoms, 900 k-points) on 16 vCPUs (AMD EPYC), summing to 45 min.", "r²SCAN single point, 2 runs (120 atoms, 60 k-points, spin-polarised, cell with vacuum): 13 to 17 min each on 32 vCPUs (AMD EPYC).", "r²SCAN single point, 2 runs (spin-polarised): 56 s (12 atoms, 275 k-points) and 86 s (24 atoms, 144 k-points) on 4 vCPUs (Intel Xeon 6975P-C).", "r²SCAN single point with band energies, 2 runs (spin-polarised, cell with vacuum): 5.1 min (72 atoms, 81 k-points, bands at 16 k-points) and 17 min (120 atoms, 18 k-points, bands at 22 k-points) on 16 vCPUs.", "r²SCAN single point with band energies, 2 runs (12 atoms, bands at 1 k-point, spin-polarised): 11 s (4×4×4 k-mesh) and 14 s (192 k-points) on 4 vCPUs (AMD EPYC).", "r²SCAN single point with band energies (120 atoms, 60 k-points, bands at 22 k-points, spin-polarised, cell with vacuum): 14 min on 32 vCPUs (AMD EPYC).", "HSE06 single point (12 atoms, 4×4×4 k-mesh, spin-polarised): 23 s on 16 vCPUs (AMD EPYC).", "HSE06 single point, 3 runs (spin-polarised, cell with vacuum): from 7.2 min (72 atoms, 6 k-points) to 19 min (48 atoms, 16 k-points) on 16 vCPUs (AMD EPYC), summing to 40 min.", "Together these used 72 vCPU-hours.", "These runs were for 3 cuts of its faces together."]}}